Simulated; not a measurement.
{"formula": "LaMnO4", "space_group": "P2_1/c", "property": "infrared spectrum", "method": {"name": "r²SCAN+U (U = 1.7 eV on Mn), from the harmonic vibrations at Γ and the Born charges, with those charges from Berry phases, and with the electronic permittivity in HSE06", "program": "dft", "known_error": "In our tests of r²SCAN on 200 measured infrared and Raman lines of 41 crystals, half of the frequencies were within 1.6% and nine in ten within 7%, soft ones worst, but no intensity was compared with a measurement; none of those tests was on a magnet."}, "notes": ["In our tests HSE06's electronic permittivity was 5% below the measured one in MnO, and 7 to 25% below PBEsol+U's in four oxides.", "By symmetry, the optical modes are 18Ag + 18Bg, seen in Raman spectra alone; and 17Au + 16Bu, seen in infrared spectra alone.", "Only a few kinds of bond are examined in naming a mode's motion, so it may also stretch others.", "The lines are at their harmonic, transverse frequencies. Stability away from Γ wasn't calculated. Intensities are areas, averaged over directions and for a mole of the formula as it's written. A relative one has the largest as 100, and is null where symmetry forbids the line. Brackets give the direction of the field that is absorbed. Only the main shares of the kinetic energy are given.", "The remaining notes are on the crystal's structure and ground state.", "In our tests on oxides, the gap in r²SCAN with a U missed measured ones by 0.5 eV on average, and was about as often too wide as too narrow.", "r²SCAN+U can choose the wrong magnetic order, or give one to a crystal that really has none."], "caution": "Some of these results are doubtful; see the notes after them.", "structure": {"cell": {"a": 6.666, "b": 7.257, "c": 8.381, "beta": 125.89}, "sites": [["La", "4e", 0.1794, 0.1558, 0.2807], ["Mn", "4e", 0.311, 0.6645, 0.1988], ["O", "4e", 0.1043, 0.6598, 0.6102], ["O", "4e", 0.1821, 0.0015, 0.7525], ["O", "4e", 0.3423, 0.6105, 0.0185], ["O", "4e", 0.394, 0.218, 0.1209]], "relaxed_in": "r²SCAN+U (U = 1.7 eV on Mn)", "starting_structure": "a guess, made by putting other elements into another crystal's structure, and relaxing or resizing it with learned potentials"}, "values": {"infrared_active_lines": 33, "strongest_line_cm-1": 744, "its_intensity_km_per_mol": 1014, "total_intensity_km_per_mol": 5309, "highest_polar_longitudinal_frequency_cm-1": 912, "lines": [{"frequency_cm-1": 67, "symmetry": "Bg", "relative_intensity": null, "raman_active": true, "kinetic_energy": "La 75%, O 16%"}, {"frequency_cm-1": 74, "symmetry": "Au (∥ b)", "relative_intensity": 0, "raman_active": false, "kinetic_energy": "La 74%, O 17%"}, {"frequency_cm-1": 75, "symmetry": "Ag", "relative_intensity": null, "raman_active": true, "kinetic_energy": "La 77%"}, {"frequency_cm-1": 84, "symmetry": "Ag", "relative_intensity": null, "raman_active": true, "kinetic_energy": "La 70%, Mn 17%"}, {"frequency_cm-1": 92, "symmetry": "Bu (⊥ b)", "relative_intensity": 4, "raman_active": false, "kinetic_energy": "La 66%, O 21%"}, {"frequency_cm-1": 96, "symmetry": "Au (∥ b)", "relative_intensity": 0, "raman_active": false, "kinetic_energy": "La 79%, O 18%"}, {"frequency_cm-1": 97, "symmetry": "Bg", "relative_intensity": null, "raman_active": true, "kinetic_energy": "O 49%, La 27%, Mn 24%"}, {"frequency_cm-1": 103, "symmetry": "Ag", "relative_intensity": null, "raman_active": true, "kinetic_energy": "La 85%"}, {"frequency_cm-1": 109, "symmetry": "Bg", "relative_intensity": null, "raman_active": true, "kinetic_energy": "La 68%, O 29%"}, {"frequency_cm-1": 120, "symmetry": "Bg", "relative_intensity": null, "raman_active": true, "kinetic_energy": "La 71%, Mn 16%"}, {"frequency_cm-1": 121, "symmetry": "Bu (⊥ b)", "relative_intensity": 12, "raman_active": false, "kinetic_energy": "O 71%, La 16%"}, {"frequency_cm-1": 123, "symmetry": "Au (∥ b)", "relative_intensity": 3, "raman_active": false, "kinetic_energy": "O 59%, Mn 28%", "motion": "shifts MnO₄ groups"}, {"frequency_cm-1": 129, "symmetry": "Ag", "relative_intensity": null, "raman_active": true, "kinetic_energy": "O 66%, Mn 22%"}, {"frequency_cm-1": 143, "symmetry": "Ag", "relative_intensity": null, "raman_active": true, "kinetic_energy": "O 57%, Mn 23%, La 20%"}, {"frequency_cm-1": 149, "symmetry": "Bu (⊥ b)", "relative_intensity": 14, "raman_active": false, "kinetic_energy": "O 70%, La 16%"}, {"frequency_cm-1": 151, "symmetry": "Ag", "relative_intensity": null, "raman_active": true, "kinetic_energy": "O 49%, Mn 37%", "motion": "shifts MnO₄ groups"}, {"frequency_cm-1": 154, "symmetry": "Bg", "relative_intensity": null, "raman_active": true, "kinetic_energy": "O 91%", "motion": "turns MnO₄ groups"}, {"frequency_cm-1": 156, "symmetry": "Au (∥ b)", "relative_intensity": 0, "raman_active": false, "kinetic_energy": "O 62%, Mn 24%"}, {"frequency_cm-1": 158, "symmetry": "Bu (⊥ b)", "relative_intensity": 30, "raman_active": false, "kinetic_energy": "La 46%, O 40%"}, {"frequency_cm-1": 163, "symmetry": "Au (∥ b)", "relative_intensity": 24, "raman_active": false, "kinetic_energy": "O 38%, La 37%, Mn 25%"}, {"frequency_cm-1": 166, "symmetry": "Bu (⊥ b)", "relative_intensity": 19, "raman_active": false, "kinetic_energy": "Mn 36%, O 35%, La 29%", "motion": "shifts MnO₄ groups"}, {"frequency_cm-1": 178, "symmetry": "Bg", "relative_intensity": null, "raman_active": true, "kinetic_energy": "O 45%, Mn 41%", "motion": "shifts MnO₄ groups"}, {"frequency_cm-1": 187, "symmetry": "Ag", "relative_intensity": null, "raman_active": true, "kinetic_energy": "O 72%, Mn 23%", "motion": "stretches La–O"}, {"frequency_cm-1": 197, "symmetry": "Bg", "relative_intensity": null, "raman_active": true, "kinetic_energy": "O 52%, Mn 27%, La 21%", "motion": "stretches La–O"}, {"frequency_cm-1": 204, "symmetry": "Au (∥ b)", "relative_intensity": 0, "raman_active": false, "kinetic_energy": "O 74%, La 16%", "motion": "turns MnO₄ groups"}, {"frequency_cm-1": 217, "symmetry": "Au (∥ b)", "relative_intensity": 0, "raman_active": false, "kinetic_energy": "O 80%, Mn 18%", "motion": "turns MnO₄ groups"}, {"frequency_cm-1": 218, "symmetry": "Bu (⊥ b)", "relative_intensity": 9, "raman_active": false, "kinetic_energy": "O 83%", "motion": "turns MnO₄ groups"}, {"frequency_cm-1": 221, "symmetry": "Bg", "relative_intensity": null, "raman_active": true, "kinetic_energy": "O 68%, Mn 25%"}, {"frequency_cm-1": 230, "symmetry": "Ag", "relative_intensity": null, "raman_active": true, "kinetic_energy": "O 75%", "motion": "turns MnO₄ groups"}, {"frequency_cm-1": 239, "symmetry": "Bg", "relative_intensity": null, "raman_active": true, "kinetic_energy": "O 76%, Mn 17%", "motion": "turns MnO₄ groups"}, {"frequency_cm-1": 246, "symmetry": "Au (∥ b)", "relative_intensity": 0, "raman_active": false, "kinetic_energy": "O 81%", "motion": "turns MnO₄ groups"}, {"frequency_cm-1": 246, "symmetry": "Bu (⊥ b)", "relative_intensity": 3, "raman_active": false, "kinetic_energy": "O 91%"}, {"frequency_cm-1": 251, "symmetry": "Ag", "relative_intensity": null, "raman_active": true, "kinetic_energy": "O 97%", "motion": "turns MnO₄ groups"}, {"frequency_cm-1": 285, "symmetry": "Au (∥ b)", "relative_intensity": 4, "raman_active": false, "kinetic_energy": "O 82%, Mn 15%", "motion": "bends MnO₄ groups"}, {"frequency_cm-1": 291, "symmetry": "Au (∥ b)", "relative_intensity": 8, "raman_active": false, "kinetic_energy": "O 78%, Mn 21%", "motion": "bends MnO₄ groups"}, {"frequency_cm-1": 294, "symmetry": "Bu (⊥ b)", "relative_intensity": 6, "raman_active": false, "kinetic_energy": "O 87%", "motion": "bends MnO₄ groups"}, {"frequency_cm-1": 301, "symmetry": "Bg", "relative_intensity": null, "raman_active": true, "kinetic_energy": "O 96%", "motion": "bends MnO₄ groups"}, {"frequency_cm-1": 306, "symmetry": "Ag", "relative_intensity": null, "raman_active": true, "kinetic_energy": "O 76%, Mn 24%", "motion": "bends MnO₄ groups"}, {"frequency_cm-1": 328, "symmetry": "Bg", "relative_intensity": null, "raman_active": true, "kinetic_energy": "O 91%", "motion": "bends MnO₄ groups"}, {"frequency_cm-1": 329, "symmetry": "Ag", "relative_intensity": null, "raman_active": true, "kinetic_energy": "O 95%", "motion": "bends MnO₄ groups"}, {"frequency_cm-1": 331, "symmetry": "Bu (⊥ b)", "relative_intensity": 12, "raman_active": false, "kinetic_energy": "O 84%", "motion": "bends MnO₄ groups"}, {"frequency_cm-1": 346, "symmetry": "Ag", "relative_intensity": null, "raman_active": true, "kinetic_energy": "O 88%", "motion": "bends MnO₄ groups"}, {"frequency_cm-1": 351, "symmetry": "Au (∥ b)", "relative_intensity": 0, "raman_active": false, "kinetic_energy": "O 96%", "motion": "bends MnO₄ groups"}, {"frequency_cm-1": 370, "symmetry": "Bu (⊥ b)", "relative_intensity": 6, "raman_active": false, "kinetic_energy": "O 79%, Mn 20%", "motion": "bends MnO₄ groups"}, {"frequency_cm-1": 374, "symmetry": "Au (∥ b)", "relative_intensity": 3, "raman_active": false, "kinetic_energy": "O 88%", "motion": "bends MnO₄ groups"}, {"frequency_cm-1": 374, "symmetry": "Bg", "relative_intensity": null, "raman_active": true, "kinetic_energy": "O 83%, Mn 15%", "motion": "bends MnO₄ groups"}, {"frequency_cm-1": 378, "symmetry": "Ag", "relative_intensity": null, "raman_active": true, "kinetic_energy": "O 93%", "motion": "bends MnO₄ groups"}, {"frequency_cm-1": 380, "symmetry": "Bg", "relative_intensity": null, "raman_active": true, "kinetic_energy": "O 75%, Mn 23%", "motion": "bends MnO₄ groups"}, {"frequency_cm-1": 380, "symmetry": "Bu (⊥ b)", "relative_intensity": 26, "raman_active": false, "kinetic_energy": "O 72%, Mn 27%", "motion": "bends MnO₄ groups"}, {"frequency_cm-1": 391, "symmetry": "Ag", "relative_intensity": null, "raman_active": true, "kinetic_energy": "O 74%, Mn 24%", "motion": "bends MnO₄ groups"}, {"frequency_cm-1": 421, "symmetry": "Bu (⊥ b)", "relative_intensity": 8, "raman_active": false, "kinetic_energy": "O 97%", "motion": "bends MnO₄ groups"}, {"frequency_cm-1": 433, "symmetry": "Bg", "relative_intensity": null, "raman_active": true, "kinetic_energy": "O 98%", "motion": "bends MnO₄ groups"}, {"frequency_cm-1": 439, "symmetry": "Au (∥ b)", "relative_intensity": 2, "raman_active": false, "kinetic_energy": "O 86%", "motion": "bends MnO₄ groups"}, {"frequency_cm-1": 744, "symmetry": "Au (∥ b)", "relative_intensity": 100, "raman_active": false, "kinetic_energy": "O 72%, Mn 28%", "motion": "stretches Mn–O antisymmetrically"}, {"frequency_cm-1": 747, "symmetry": "Bu (⊥ b)", "relative_intensity": 61, "raman_active": false, "kinetic_energy": "O 73%, Mn 27%", "motion": "stretches Mn–O antisymmetrically"}, {"frequency_cm-1": 766, "symmetry": "Ag", "relative_intensity": null, "raman_active": true, "kinetic_energy": "O 72%, Mn 28%", "motion": "stretches Mn–O antisymmetrically"}, {"frequency_cm-1": 771, "symmetry": "Bu (⊥ b)", "relative_intensity": 88, "raman_active": false, "kinetic_energy": "O 75%, Mn 25%", "motion": "stretches Mn–O antisymmetrically"}, {"frequency_cm-1": 773, "symmetry": "Ag", "relative_intensity": null, "raman_active": true, "kinetic_energy": "O 74%, Mn 26%", "motion": "stretches Mn–O antisymmetrically"}, {"frequency_cm-1": 779, "symmetry": "Au (∥ b)", "relative_intensity": 1, "raman_active": false, "kinetic_energy": "O 72%, Mn 27%", "motion": "stretches Mn–O antisymmetrically"}, {"frequency_cm-1": 784, "symmetry": "Bg", "relative_intensity": null, "raman_active": true, "kinetic_energy": "O 72%, Mn 28%", "motion": "stretches Mn–O antisymmetrically"}, {"frequency_cm-1": 787, "symmetry": "Ag", "relative_intensity": null, "raman_active": true, "kinetic_energy": "O 75%, Mn 25%", "motion": "stretches Mn–O antisymmetrically"}, {"frequency_cm-1": 814, "symmetry": "Bg", "relative_intensity": null, "raman_active": true, "kinetic_energy": "O 81%, Mn 19%", "motion": "stretches Mn–O"}, {"frequency_cm-1": 817, "symmetry": "Bg", "relative_intensity": null, "raman_active": true, "kinetic_energy": "O 74%, Mn 26%", "motion": "stretches Mn–O antisymmetrically"}, {"frequency_cm-1": 818, "symmetry": "Au (∥ b)", "relative_intensity": 8, "raman_active": false, "kinetic_energy": "O 93%", "motion": "stretches Mn–O"}, {"frequency_cm-1": 819, "symmetry": "Bu (⊥ b)", "relative_intensity": 20, "raman_active": false, "kinetic_energy": "O 89%", "motion": "stretches Mn–O"}, {"frequency_cm-1": 828, "symmetry": "Bu (⊥ b)", "relative_intensity": 49, "raman_active": false, "kinetic_energy": "O 83%, Mn 17%", "motion": "stretches Mn–O"}, {"frequency_cm-1": 837, "symmetry": "Bg", "relative_intensity": null, "raman_active": true, "kinetic_energy": "O 91%", "motion": "stretches Mn–O"}, {"frequency_cm-1": 838, "symmetry": "Ag", "relative_intensity": null, "raman_active": true, "kinetic_energy": "O 99%", "motion": "stretches Mn–O symmetrically"}, {"frequency_cm-1": 839, "symmetry": "Au (∥ b)", "relative_intensity": 2, "raman_active": false, "kinetic_energy": "O 79%, Mn 21%", "motion": "stretches Mn–O antisymmetrically"}]}, "ground_state": {"method": "r²SCAN+U", "program": "dft", "energy_above_hull_meV_per_atom": 61, "magnetic_order": "ferromagnetic", "kind_of_order_is_decided_in_this_method": false}, "notes_on_the_results": {"notes": ["The second strongest line, at 771 cm⁻¹, is 88% as strong as the strongest, so a small error could make them change places.", "The Born charges, as means over directions and each element's atoms, are 4.69 for La, 3.79 for Mn and −2.12 for O. A line's dipole needn't follow from the mean Born charges, since their principal values run from 3.24 to 4.73 for Mn and from −3.57 to −0.82 for O.", "The remaining notes are on the crystal's structure and ground state.", "The magnetic order is undecided, since the lowest states are too close to rank with confidence.", "The gap depends on the order: in r²SCAN+U and on the same k-points, another state, with opposed spins and no net moment, has a gap that is 0.28 eV wider."]}, "run_times": {"this_property": ["r²SCAN+U finite-difference Γ-point phonons with their ground state (24 atoms, 48 k-points, spin-polarised): 5.9 min on 16 vCPUs (AMD EPYC).", "r²SCAN+U single point with Berry-phase polarisation, 37 runs (24 atoms, 80 k-points, spin-polarised): 23 to 95 s each on 16 vCPUs, summing to 31 min.", "HSE06 single point (24 atoms, 16 k-points, spin-polarised): 9.2 min on 16 vCPUs (Intel Xeon).", "HSE06 DFPT permittivity and Born charges with their ground state (24 atoms, 16 k-points, further k-points of its own for the field's response, spin-polarised): 14 min on 32 vCPUs (Intel Xeon).", "Together these used 20 vCPU-hours."]}}